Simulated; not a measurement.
{"formula": "LaRhSi", "space_group": "P4/nmm", "property": "plasma frequency and Fermi velocity", "method": {"name": "r²SCAN", "program": "The DFT code and BoltzTraP2 26.3.1", "known_error": "In our tests on 28 metals, its plasma frequencies missed the measured ones by 13% in the median and were mostly too high, most of all in the magnets Fe and FeSn, at 1.7 and 2.6 times the measured."}, "notes": ["BoltzTraP2 interpolated the bands from 369 irreducible k-points. The sums over the Fermi surface are at 300 K, without spin–orbit coupling. The plasma frequency is Drude's, unscreened. All electrons are taken to have one mean free path λ, which isn't calculated. Correlations that make electrons heavier are left out."], "caution": "Some of these results are doubtful; see the notes after them.", "values": {"plasma_frequency_eV": 1.01, "rms_fermi_velocity_1e5_m_per_s": 2.27, "resistivity_times_mean_free_path_1e-16_ohm_m2": 118, "lowest_plasma_frequency_eV": 0.82, "highest_plasma_frequency_eV": 1.09, "resistivity_times_mean_free_path_along_best_axis_1e-16_ohm_m2": 111, "resistivity_times_mean_free_path_along_worst_axis_1e-16_ohm_m2": 138}, "structure": {"origin_choice": 2, "cell": {"a": 4.076, "c": 7.968}, "sites": [["La", "2c", 0.25, 0.25, 0.3103], ["Rh", "2a", 0.75, 0.25, 0], ["Si", "2c", 0.25, 0.25, 0.8354]], "relaxed_in": "r²SCAN", "starting_structure": "a calculated one from the Alexandria database"}, "ground_state": {"method": "r²SCAN", "program": "dft", "energy_above_hull_meV_per_atom": 51, "magnetic_order": "none"}, "notes_on_the_results": {"notes": ["The plasma frequency is 1.09 eV in the ab plane and 0.82 along c, with a root mean square of 1.01. On their own k-mesh, these sums have 0.17 states per eV and atom at the Fermi level.", "The resistivity times λ is 111 × 10⁻¹⁶ Ω m² in the ab plane and 138 along c, with a harmonic mean of 118.", "In this method it has few carriers, whose number rests on a slight overlap of the bands, so these figures are only rough.", "The remaining notes are on the crystal's structure and ground state.", "The crystal lies 51 meV per atom above another structure of this formula, one from the Materials Project in space group P2_13.", "The ground state's bands, in r²SCAN, touch or overlap only slightly, and that functional can close a real gap."]}, "run_times": {"this_property": ["r²SCAN single point with band energies, 2 runs (6 atoms, 384 k-points): 21 s (bands at 160 k-points) and 25 s (bands at 65 k-points) on 4 vCPUs (Intel Xeon).", "r²SCAN single point with band energies, 3 runs (6 atoms, 384 k-points): from 8 s (bands at 369 k-points) to 14 s (bands at 320 k-points) on 16 vCPUs (Intel Xeon), summing to 33 s.", "BoltzTraP2, band interpolation and Boltzmann transport, 3 runs (6 atoms, 6 bands): from 2 s (65 irreducible k-points) to 3 s (369 irreducible k-points) on 4 vCPUs (AMD EPYC), summing to 7 s.", "Together these used 12 vCPU-minutes."]}}